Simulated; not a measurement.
{"formula": "In3GaO6", "space_group": "Cmc2_1", "property": "phonon spectrum", "method": {"name": "harmonic phonons by finite displacements in r²SCAN", "program": "Our DFT code for the forces and phonopy 4.13 for the interpolation, with our own scripts for the force constants and sums", "known_error": "In our tests of r²SCAN, 11 of 136 crystals with a measured structure had an imaginary mode, and in 7 crystals whose lowest mode was at 20i to 73i cm⁻¹, VASP's lay within 9 cm⁻¹ of it."}, "notes": ["The force constants are from frozen waves at 6 distinct wavevectors, on a superlattice that is at least 10 Å across.", "The LO–TO splitting is from Born charges and ε∞ found by perturbation theory in our DFT code with r²SCAN.", "The optical frequencies at Γ are without the shift of the longitudinal modes.", "The zone's boundary is listed only where a wave doubles the cell.", "The dispersion's lines are in the reciprocal axes of the conventional cell, and run from Γ up to the wave that doubles the primitive cell. A point with * is interpolated, which is least sure for the lowest branches, and can make a real mode imaginary. At ζ = 0 the longitudinal modes have their shift for that direction.", "A negative frequency is an imaginary one.", "Wavevectors q are in the reciprocal axes of the conventional cell. After ≡ comes the shortest equivalent one.", "The remaining notes are on the crystal's structure and ground state.", "The gap of an oxide of Zn, Cd, In or tetravalent Sn in r²SCAN is often half the real one."], "caution": "Some of these results are doubtful; see the notes after them.", "values": {"has_imaginary_modes": true, "most_imaginary_frequency_cm-1": -72, "most_imaginary_at": "q = (1, 0, 0) ≡ (0, 1, 0)", "highest_frequency_cm-1": 709, "optical_frequencies_at_gamma_cm-1": [60, 92, 100, 101, 108, 113, 123, 138, 140, 151, 154, 161, 175, 177, 178, 185, 199, 213, 218, 227, 244, 246, 269, 271, 287, 299, 305, 324, 331, 333, 345, 365, 379, 388, 394, 398, 406, 411, 419, 434, 440, 461, 461, 461, 508, 508, 568, 579, 598, 609, 611, 622, 643, 644, 653, 672, 692], "highest_longitudinal_frequency_at_gamma_cm-1": 709, "frequencies_at_zone_boundary_cm-1": {"q = (1, 0, 0) ≡ (0, 1, 0)": [-72, 67, 68, 84, 90, 95, 105, 106, 114, 118, 133, 150, 151, 154, 155, 175, 182, 189, 191, 202, 220, 220, 224, 230, 236, 239, 256, 272, 287, 310, 314, 320, 349, 365, 365, 392, 401, 408, 410, 411, 430, 438, 439, 441, 452, 456, 487, 504, 535, 580, 599, 607, 615, 619, 622, 642, 650, 651, 674, 699], "q = (1, 0, 1/2)": [39, 39, 90, 90, 110, 110, 111, 111, 121, 121, 142, 142, 159, 159, 165, 165, 185, 185, 199, 199, 218, 218, 249, 249, 254, 254, 258, 258, 288, 288, 344, 344, 362, 362, 388, 388, 396, 396, 421, 421, 424, 424, 459, 459, 475, 475, 498, 498, 557, 557, 586, 586, 611, 611, 618, 618, 662, 662, 687, 687], "q = (1/2, 1/2, 0)": [56, 58, 68, 72, 87, 101, 107, 122, 128, 131, 132, 139, 149, 151, 152, 172, 183, 186, 197, 197, 217, 228, 242, 251, 254, 275, 277, 285, 290, 306, 322, 328, 351, 355, 366, 372, 377, 385, 404, 413, 422, 434, 452, 455, 458, 462, 500, 503, 520, 579, 588, 595, 613, 626, 632, 643, 650, 651, 684, 686], "q = (1/2, 1/2, 1/2)": [65, 65, 95, 95, 107, 107, 115, 115, 129, 129, 133, 133, 161, 161, 170, 170, 196, 196, 200, 200, 222, 222, 244, 244, 270, 270, 290, 290, 318, 318, 328, 328, 355, 355, 375, 375, 387, 387, 402, 402, 430, 430, 452, 452, 480, 480, 505, 505, 551, 551, 585, 585, 607, 607, 620, 620, 667, 667, 686, 686], "q = (0, 0, 1/2)": [68, 68, 74, 74, 80, 80, 116, 116, 119, 119, 142, 142, 151, 151, 177, 177, 201, 201, 211, 211, 218, 218, 236, 236, 249, 249, 295, 295, 317, 317, 322, 322, 351, 351, 376, 376, 378, 378, 415, 415, 422, 422, 463, 463, 471, 471, 507, 507, 554, 554, 580, 580, 610, 610, 611, 611, 674, 674, 689, 689]}, "dispersion_cm-1": {"(ζ, 0, 0)": {"ζ = 0": [0, 0, 0, 60, 97, 100, 101, 108, 113, 123, 138, 140, 151, 154, 161, 175, 177, 178, 185, 199, 213, 227, 234, 244, 256, 269, 271, 293, 299, 305, 324, 331, 333, 345, 372, 388, 392, 398, 406, 411, 419, 429, 434, 461, 461, 461, 503, 508, 533, 568, 579, 598, 609, 622, 643, 644, 653, 654, 672, 692], "ζ = 1/2*": [16, 48, 80, 84, 92, 96, 99, 122, 125, 135, 136, 142, 145, 153, 158, 167, 174, 192, 193, 198, 218, 224, 241, 253, 259, 261, 283, 284, 295, 298, 313, 329, 338, 360, 369, 375, 378, 394, 407, 416, 418, 439, 447, 455, 456, 460, 492, 507, 532, 578, 584, 600, 609, 624, 637, 642, 650, 652, 685, 687], "ζ = 1": [-72, 67, 68, 84, 90, 95, 105, 106, 114, 118, 133, 150, 151, 154, 155, 175, 182, 189, 191, 202, 220, 220, 224, 230, 236, 239, 256, 272, 287, 310, 314, 320, 349, 365, 365, 392, 401, 408, 410, 411, 430, 438, 439, 441, 452, 456, 487, 504, 535, 580, 599, 607, 615, 619, 622, 642, 650, 651, 674, 699]}, "(0, ζ, 0)": {"ζ = 0": [0, 0, 0, 60, 92, 100, 101, 108, 113, 123, 138, 140, 151, 161, 163, 175, 177, 178, 195, 199, 213, 218, 227, 244, 246, 269, 281, 287, 299, 305, 326, 331, 345, 365, 379, 388, 394, 398, 403, 411, 419, 426, 440, 461, 461, 461, 487, 508, 509, 568, 598, 609, 611, 622, 626, 644, 644, 654, 672, 696], "ζ = 1/2*": [-54, 41, 67, 75, 76, 101, 104, 110, 117, 129, 133, 142, 147, 148, 161, 175, 182, 186, 193, 207, 216, 217, 224, 237, 240, 261, 271, 285, 294, 305, 324, 328, 348, 362, 364, 375, 390, 404, 407, 421, 428, 436, 436, 453, 455, 459, 487, 505, 523, 574, 601, 604, 615, 622, 623, 642, 649, 652, 673, 697], "ζ = 1": [-72, 67, 68, 84, 90, 95, 105, 106, 114, 118, 133, 150, 151, 154, 155, 175, 182, 189, 191, 202, 220, 220, 224, 230, 236, 239, 256, 272, 287, 310, 314, 320, 349, 365, 365, 392, 401, 408, 410, 411, 430, 438, 439, 441, 452, 456, 487, 504, 535, 580, 599, 607, 615, 619, 622, 642, 650, 651, 674, 699]}, "(0, 0, ζ)": {"ζ = 0": [0, 0, 0, 60, 92, 101, 108, 110, 114, 123, 140, 140, 151, 154, 161, 175, 177, 184, 185, 199, 213, 218, 227, 244, 246, 271, 271, 287, 305, 310, 324, 333, 345, 347, 365, 379, 388, 394, 398, 406, 411, 434, 440, 460, 461, 461, 508, 508, 524, 575, 579, 605, 609, 611, 622, 643, 653, 658, 692, 709], "ζ = 1/4*": [40, 41, 65, 85, 97, 99, 109, 110, 120, 124, 132, 134, 143, 149, 155, 189, 191, 194, 197, 214, 215, 225, 226, 234, 245, 265, 284, 307, 307, 316, 319, 324, 346, 352, 355, 381, 394, 398, 398, 401, 408, 438, 452, 460, 462, 466, 508, 514, 517, 576, 581, 595, 603, 610, 618, 632, 664, 664, 689, 703], "ζ = 1/2": [68, 68, 74, 74, 80, 80, 116, 116, 119, 119, 142, 142, 151, 151, 177, 177, 201, 201, 211, 211, 218, 218, 236, 236, 249, 249, 295, 295, 317, 317, 322, 322, 351, 351, 376, 376, 378, 378, 415, 415, 422, 422, 463, 463, 471, 471, 507, 507, 554, 554, 580, 580, 610, 610, 611, 611, 674, 674, 689, 689]}}, "density_of_states": {"bin_width_cm-1": 40, "percent_of_modes": [1, 4, 9, 10, 8, 7, 6, 6, 6, 7, 7, 7, 4, 2, 5, 6, 4, 3], "percent_imaginary": 0.4}, "mean_frequency_cm-1": null, "zero_point_energy_meV_per_atom": null, "vibrational_entropy_J_per_K_mol_atoms": null, "isochoric_heat_capacity_J_per_K_mol_atoms": null}, "structure": {"cell": {"a": 8.538, "b": 10.866, "c": 5.226}, "sites": [["In", "4a", 0, 0.1008, 0], ["In", "8b", 0.1937, 0.3929, 0.0565], ["Ga", "4a", 0, 0.3061, 0.5945], ["O", "4a", 0, 0.2938, 0.2469], ["O", "4a", 0, 0.4512, 0.7831], ["O", "8b", 0.1588, 0.2278, 0.7785], ["O", "8b", 0.1634, 0.0256, 0.2713]], "relaxed_in": "r²SCAN", "starting_structure": "a calculated one from the Alexandria database"}, "ground_state": {"method": "r²SCAN", "program": "our DFT code", "energy_above_hull_meV_per_atom": 83, "magnetic_order": "none"}, "notes_on_the_results": {"notes": ["There are imaginary modes at 1 of the 6 wavevectors that were calculated. The lowest calculated mode is 72i cm⁻¹ at the zone-boundary point q = (1, 0, 0) ≡ (0, 1, 0). It has 59% of its kinetic energy on In, 30% on O and 11% on Ga. O moves furthest. So the crystal would distort at 0 K, unless zero-point motion prevents it. Heat can make such a structure stable, which harmonic phonons can't show.", "The sums over the modes don't count as values, since they need every mode to be real. With every imaginary mode, which is 0.4% of all, taken as a real one of the same size, the sums over the zone give a mean frequency of 335 cm⁻¹, a zero-point energy of 62.3 meV per atom, and at 298 K an entropy of 21.0 and a heat capacity of 19.6 J/(K·mol of atoms). The lowest gap in the spectrum runs from 480 to 487 cm⁻¹.", "The remaining notes are on the crystal's structure and ground state.", "Another structure of this formula, one from Alexandria in space group R-3, lies 64 meV per atom below the crystal."]}, "run_times": {"this_property": ["Our DFT code, r²SCAN single point (20 atoms, 128 k-points): 40 s on 4 vCPUs (AMD EPYC).", "Our DFT code, r²SCAN single point, 145 runs: from 12 s (20 atoms, 128 k-points) to 38 s (40 atoms, 64 k-points) on 16 vCPUs (AMD EPYC), summing to 64 min.", "Our DFT code, r²SCAN DFPT permittivity and Born charges with their ground state (20 atoms, 90 k-points, further k-points of its own for the field's response): 2.3 min on 16 vCPUs (AMD EPYC).", "phonopy, phonon spectrum and thermal properties from given force constants (20 atoms): 9 s on 4 vCPUs (Intel Xeon).", "phonopy, phonon density of states from given force constants (20 atoms): 3 s on 4 vCPUs (Intel Xeon).", "phonopy, phonon dispersion from given force constants (20 atoms): 1 s on 4 vCPUs (Intel Xeon).", "Together these used 18 vCPU-hours."]}}